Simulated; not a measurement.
{"formula": "CaLaMgTaO6", "space_group": "Pc", "property": "large polarons", "method": {"name": "r²SCAN, by Fröhlich's model and Feynman's solution of it, from the band masses, the Born charges and the vibrations at Γ", "program": "dft", "known_error": "In our tests on six simple semiconductors and halides, the electrons' coupling lay within 20% of the value that follows from measurements in five (listed by Devreese, arXiv:cond-mat/0004497) and was half of it in CuCl (whose measured phonon we took from memory), and holes, edges of d or f bands and compounds of Pb, Bi or Po weren't tested."}, "notes": ["Spin–orbit coupling is left out. Where an edge is made of the levels of Ta, other than s levels, it can change that carrier's mass severalfold, and the other values change with the mass.", "Masses are in electron masses, at the polar phonons' energy from each band edge, and α is the Fröhlich coupling. The model leaves out short-range forces, which can trap a carrier whatever its α.", "Here k is in the reciprocal vectors of the cell that is given.", "The remaining notes are on the crystal's structure and ground state.", "In a wide-gap oxide of Ti, V, Nb, Ta, Mo or W, the gap in r²SCAN is typically 0 to 15% below the measured edge of absorption, by our tests."], "caution": "Some of these results are doubtful; see the notes after them.", "structure": {"cell": {"a": 5.54, "b": 5.644, "c": 9.63, "beta": 125.04}, "sites": [["Ca", "2a", 0, 0.2026, 0], ["La", "2a", 0.4777, 0.2885, 0.4974], ["Mg", "2a", 0.2373, 0.2501, 0.7493], ["Ta", "2a", 0.7358, 0.2481, 0.2473], ["O", "2a", 0.0648, 0.0441, 0.2923], ["O", "2a", 0.4036, 0.4478, 0.2035], ["O", "2a", 0.4879, 0.0357, 0.7024], ["O", "2a", 0.5854, 0.2736, 0.0053], ["O", "2a", 0.8976, 0.2211, 0.4927], ["O", "2a", 0.9841, 0.465, 0.7983]], "relaxed_in": "r²SCAN", "starting_structure": "a calculated one from the Materials Project"}, "values": {"electron_frohlich_coupling": 4.29, "electron_polaron_binding_meV": 322, "electron_polaron_mass_m_e": 8.3, "hole_frohlich_coupling": null, "hole_polaron_binding_meV": null, "hole_polaron_mass_m_e": null, "mean_longitudinal_polar_phonon_meV": 70}, "ground_state": {"method": "r²SCAN", "program": "dft", "energy_above_hull_meV_per_atom": 0, "magnetic_order": "none"}, "notes_on_the_results": {"notes": ["ε∞ is 4.16 and ε₀ is 23.9, and 1/ε∞ − 1/ε₀, as a mean over directions, is 0.199. The longitudinal polar modes that screen most lie between 51 and 87 meV.", "Electrons, at Γ: the conductivity mass is 2.7, and α uses ⟨√m⟩² = 2.3. Summed over the polar modes, α is 4.29, and with a mean phonon of 70 meV the length √(ħ/2mω) is 4.8 Å. The polaron is bound by 322 meV, and its mass is 8.3. So heavy a carrier, with so short a length, may really be a small polaron, which this model doesn't describe.", "Holes, at a point near k = (0.39, 0.01, −0.57): the conductivity mass is 8.5, and α uses ⟨√m⟩² = 7.7. Summed over the polar modes, α is 7.78, and with a mean phonon of 70 meV the length √(ħ/2mω) is 2.7 Å. The polaron is bound by 657 meV, and its mass is 230. By direction and band, the masses run from about 3.7 to 13 or more, so one mass stands for them only roughly. The polaron's binding and mass are unsure, since so strongly coupled a carrier may well trap itself and hop, which a large polaron's model doesn't describe. Many carriers would lie further from the edge than the band was followed, so the conductivity mass and the polaron's mass are rough. None of these numbers for the holes counts as a value, since in some directions their band turns back short of the energy at which its mass is fitted, so that the fitted masses jump from one direction to the next, and since in r²SCAN another valley at Γ, or a flat stretch of the band, lies within 0.05 eV of their edge, and the model leaves that out.", "Each band within 0.12 eV of an edge is calculated out to 0.4 Å⁻¹ from it, and interpolated smoothly between the calculated directions. The conductivity mass is from the carriers' mean squared speed in those bands, by Boltzmann's weights. Their kT is set to two fifths of the phonons' energy, so that a parabolic band's current would be carried at that energy.", "For the coupling and the range of masses, a band is taken as a parabola in each direction, which understates α and the polaron's mass where it flattens further out. Where it doesn't reach the phonons' energy, the parabola is fitted where it comes nearest to that, and is rough. In the coupling, a split-off band counts by its Boltzmann factor at 300 K, or is left out if it's over 0.04 eV away and flat in some direction. A polaron's mass is the conductivity mass times the factor that Feynman's whole solution gives for the ellipsoid that best fits its band."]}, "run_times": {"this_property": ["r²SCAN DFPT Γ-point phonons, permittivity and Born charges with their ground state (20 atoms, 36 k-points, further k-points of its own for the field's response): 63 s on 16 vCPUs (AMD EPYC).", "r²SCAN single point with band energies, 2 runs (20 atoms, 36 k-points): 23 s (bands at 105 k-points) and 37 s (bands at 393 k-points) on 16 vCPUs (AMD EPYC).", "r²SCAN single point with band energies, 6 runs (20 atoms, 36 k-points): from 9 s (bands at 1 k-point) to 18 s (bands at 10 k-points) on 4 vCPUs (AMD EPYC), summing to 82 s.", "Together these used 38 vCPU-minutes."]}}